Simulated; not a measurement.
{"series": "On fluorinated monoclinic HfO₂(-111), with 18.3 F per nm², Al(CH₃)₃ hands one CH₃ after another to one Hf atom", "what_changes": "the number that the atom has already", "about": "These values are gathered from the members' own records, and the series may have further members that aren't given here. A pair of members is compared in the methods that have both. The methods disagree on it if two put it in opposite orders, each by more than any stated margin, and it's otherwise too close to tell if one is within that margin. Signs are counted likewise. A percentage is null where the mean size is within the margin. Agreement between methods doesn't show that they're right.", "quantities": [{"quantity": "the largest rise on the whole way from the reactants to the products, any desorption included, in eV", "methods_and_checks": ["A model of a step in thermal atomic layer etching. Materials and reagents are varied systematically, so this pair needn't be a known or workable etch. A star marks what is bound to the surface. Each gas is the one written molecule, though some would condense or form dimers, as those of Al and Ga do strongly. Plane-wave PAW DFT on slabs in the DFT code, with no zero-point terms. A learned potential proposed the structures, r²SCAN+rVV10 converged them, and any other method is a single point on those. This sort missed our check against the temperatures at which chlorosilanes begin to exchange Cl for F on fluoride powders, which tests only an order. Over 14 cases, the path's highest point over the free reagent in r²SCAN+rVV10 put 16 of 22 like pairs (73%) in the measured order, where the mark was 75% and chance gives 50%. No other reagent or sort of surface was tested. Si(CH₃)₄, which doesn't react, lay above SiCl₄ on 5 of the 5 fluorides that have both values, where the mark was 5 of 6. No single step's measured barrier was found. RPBE has no dispersion term, so can put a state that dispersion binds, as it does a large adsorbed molecule, far too high. The methods' agreement is therefore also counted without it. A search with twice the effort and another seed led DFT to a highest saddle or a product over 0.1 eV lower in 8 of 28 repeated cases (by up to 1.19 eV), and to another sort of outcome in 3. On bare oxides alone, it found a lower one in 4 of 7. "], "members": [{"member": "0", "note": "F* + Al(CH₃)₃ → CH₃* + AlF(CH₃)₂. Al goes to a terminal F of the same Hf atom. The Al–F bond is already made at the path's start, and its forming may have a barrier. In r²SCAN+rVV10 this path's own products lie 0.7 eV above the saddle. It's on the prepared surface, which can rebuild to a lower form. In r²SCAN+rVV10 it is the leaving molecule's desorption (with any later settling of the surface), after the exchange, from the most strongly bound state that a separate search found, into which no path was calculated. Along the path alone it's 1.50 eV. Its own record lists a doubt.", "r²SCAN+rVV10": 1.95, "HSE06-D3(BJ)": 1.99, "rev-vdW-DF2": 1.57, "RPBE": 1.17, "ωB97M-V": 1.92}, {"member": "1", "note": "F* + Al(CH₃)₃ → CH₃* + AlF(CH₃)₂. Al goes to a terminal F that isn't bonded to that Hf atom. The path also pulls the metal atom from its site. The Al–F bond is already made at the path's start, and its forming may have a barrier. In r²SCAN+rVV10 this path's own products lie 1.1 eV above the saddle. Its path ends far above the lowest product."}, {"member": "2", "note": "F* + Al(CH₃)₃ → CH₃* + AlF(CH₃)₂. Al goes to a bridging F that isn't bonded to that Hf atom. The path also pulls the metal atom from its site. The Al–F bond is already made at the path's start, and its forming may have a barrier. In r²SCAN+rVV10 this path's own products lie 1.1 eV above the saddle. It runs up to this path's own products, which may lie far above their lowest form. Only a part of the step has a saddle, so this path may rise further. The forms with several ligands are from one search alone. Its own record lists a doubt.", "r²SCAN+rVV10": 2.28, "HSE06-D3(BJ)": 2.19, "rev-vdW-DF2": 1.83, "RPBE": 0.72, "ωB97M-V": 2.23}], "agreement": {"margin": 0.03, "all methods but RPBE": {"on_each_member's_sign": {"agree": 2, "disagree": 0}, "on_each_pair's_order": {"agree": 1, "disagree": 0}}, "all methods": {"on_each_member's_sign": {"agree": 2, "disagree": 0}, "on_each_pair's_order": {"agree": 0, "disagree": 1}}, "HSE06-D3(BJ) against r²SCAN+rVV10": {"on_each_member's_sign": {"agree": 2, "disagree": 0}, "on_each_pair's_order": {"agree": 1, "disagree": 0}, "mean_difference": -0.025, "mean_absolute_difference_as_percent_of_the_mean_size": 3.1, "mean_absolute_difference_in_changes_between_members_as_percent_of_their_mean_size": 39.4}, "rev-vdW-DF2 against r²SCAN+rVV10": {"on_each_member's_sign": {"agree": 2, "disagree": 0}, "on_each_pair's_order": {"agree": 1, "disagree": 0}, "mean_difference": -0.415, "mean_absolute_difference_as_percent_of_the_mean_size": 19.6, "mean_absolute_difference_in_changes_between_members_as_percent_of_their_mean_size": 21.2}, "ωB97M-V against r²SCAN+rVV10": {"on_each_member's_sign": {"agree": 2, "disagree": 0}, "on_each_pair's_order": {"agree": 1, "disagree": 0}, "mean_difference": -0.04, "mean_absolute_difference_as_percent_of_the_mean_size": 1.9, "mean_absolute_difference_in_changes_between_members_as_percent_of_their_mean_size": 6.1}, "RPBE against r²SCAN+rVV10": {"on_each_member's_sign": {"agree": 2, "disagree": 0}, "on_each_pair's_order": {"agree": 0, "disagree": 1}, "mean_difference": -1.17, "mean_absolute_difference_as_percent_of_the_mean_size": 55.3, "mean_absolute_difference_in_changes_between_members_as_percent_of_their_mean_size": 236.4}}}, {"quantity": "the saddle's energy from the gas, in eV", "methods_and_checks": ["A model of a step in thermal atomic layer etching. Materials and reagents are varied systematically, so this pair needn't be a known or workable etch. A star marks what is bound to the surface. Each gas is the one written molecule, though some would condense or form dimers, as those of Al and Ga do strongly. Plane-wave PAW DFT on slabs in the DFT code, with no zero-point terms. A learned potential proposed the structures, r²SCAN+rVV10 converged them, and any other method is a single point on those. This sort missed our check against the temperatures at which chlorosilanes begin to exchange Cl for F on fluoride powders, which tests only an order. Over 14 cases, the path's highest point over the free reagent in r²SCAN+rVV10 put 16 of 22 like pairs (73%) in the measured order, where the mark was 75% and chance gives 50%. No other reagent or sort of surface was tested. Si(CH₃)₄, which doesn't react, lay above SiCl₄ on 5 of the 5 fluorides that have both values, where the mark was 5 of 6. No single step's measured barrier was found. RPBE has no dispersion term, so can put a state that dispersion binds, as it does a large adsorbed molecule, far too high. The methods' agreement is therefore also counted without it. A search with twice the effort and another seed led DFT to a highest saddle or a product over 0.1 eV lower in 8 of 28 repeated cases (by up to 1.19 eV), and to another sort of outcome in 3. On bare oxides alone, it found a lower one in 4 of 7. "], "members": [{"member": "0", "note": "F* + Al(CH₃)₃ → CH₃* + AlF(CH₃)₂. Al goes to a terminal F of the same Hf atom. The Al–F bond is already made at the path's start, and its forming may have a barrier. In r²SCAN+rVV10 this path's own products lie 0.7 eV above the saddle. It's on the prepared surface, which can rebuild to a lower form. Its own record lists a doubt.", "r²SCAN+rVV10": -0.44, "HSE06-D3(BJ)": -0.51, "rev-vdW-DF2": -0.26, "RPBE": 0.7, "ωB97M-V": -0.45}, {"member": "1", "note": "F* + Al(CH₃)₃ → CH₃* + AlF(CH₃)₂. Al goes to a terminal F that isn't bonded to that Hf atom. The path also pulls the metal atom from its site. The Al–F bond is already made at the path's start, and its forming may have a barrier. In r²SCAN+rVV10 this path's own products lie 1.1 eV above the saddle. Its own record lists a doubt.", "r²SCAN+rVV10": 0.01, "HSE06-D3(BJ)": -0.1, "rev-vdW-DF2": 0.08, "RPBE": 0.78, "ωB97M-V": 0.08}, {"member": "2", "note": "F* + Al(CH₃)₃ → CH₃* + AlF(CH₃)₂. Al goes to a bridging F that isn't bonded to that Hf atom. The path also pulls the metal atom from its site. The Al–F bond is already made at the path's start, and its forming may have a barrier. In r²SCAN+rVV10 this path's own products lie 1.1 eV above the saddle. The forms with several ligands are from one search alone. Only a part of the step has a saddle."}], "agreement": {"margin": 0.03, "all methods but RPBE": {"on_each_member's_sign": {"agree": 1, "disagree": 1}, "on_each_pair's_order": {"agree": 1, "disagree": 0}}, "all methods": {"on_each_member's_sign": {"agree": 0, "disagree": 2}, "on_each_pair's_order": {"agree": 1, "disagree": 0}}, "HSE06-D3(BJ) against r²SCAN+rVV10": {"on_each_member's_sign": {"agree": 1, "disagree": 0, "too_close_to_tell": 1}, "on_each_pair's_order": {"agree": 1, "disagree": 0}, "mean_difference": -0.09, "mean_absolute_difference_as_percent_of_the_mean_size": 40.0, "mean_absolute_difference_in_changes_between_members_as_percent_of_their_mean_size": 8.9}, "rev-vdW-DF2 against r²SCAN+rVV10": {"on_each_member's_sign": {"agree": 1, "disagree": 0, "too_close_to_tell": 1}, "on_each_pair's_order": {"agree": 1, "disagree": 0}, "mean_difference": 0.125, "mean_absolute_difference_as_percent_of_the_mean_size": 55.6, "mean_absolute_difference_in_changes_between_members_as_percent_of_their_mean_size": 24.4}, "ωB97M-V against r²SCAN+rVV10": {"on_each_member's_sign": {"agree": 1, "disagree": 0, "too_close_to_tell": 1}, "on_each_pair's_order": {"agree": 1, "disagree": 0}, "mean_difference": 0.03, "mean_absolute_difference_as_percent_of_the_mean_size": 17.8, "mean_absolute_difference_in_changes_between_members_as_percent_of_their_mean_size": 17.8}, "RPBE against r²SCAN+rVV10": {"on_each_member's_sign": {"agree": 0, "disagree": 1, "too_close_to_tell": 1}, "on_each_pair's_order": {"agree": 1, "disagree": 0}, "mean_difference": 0.955, "mean_absolute_difference_as_percent_of_the_mean_size": 424.4, "mean_absolute_difference_in_changes_between_members_as_percent_of_their_mean_size": 82.2}}}, {"quantity": "the adsorption energy, in eV", "methods_and_checks": ["A model of a step in thermal atomic layer etching. Materials and reagents are varied systematically, so this pair needn't be a known or workable etch. A star marks what is bound to the surface. Each gas is the one written molecule, though some would condense or form dimers, as those of Al and Ga do strongly. Plane-wave PAW DFT on slabs in the DFT code, with no zero-point terms. A learned potential proposed the structures, r²SCAN+rVV10 converged them, and any other method is a single point on those. This sort missed our check against the temperatures at which chlorosilanes begin to exchange Cl for F on fluoride powders, which tests only an order. Over 14 cases, the path's highest point over the free reagent in r²SCAN+rVV10 put 16 of 22 like pairs (73%) in the measured order, where the mark was 75% and chance gives 50%. No other reagent or sort of surface was tested. Si(CH₃)₄, which doesn't react, lay above SiCl₄ on 5 of the 5 fluorides that have both values, where the mark was 5 of 6. No single step's measured barrier was found. RPBE has no dispersion term, so can put a state that dispersion binds, as it does a large adsorbed molecule, far too high. The methods' agreement is therefore also counted without it. A search with twice the effort and another seed led DFT to a highest saddle or a product over 0.1 eV lower in 8 of 28 repeated cases (by up to 1.19 eV), and to another sort of outcome in 3. On bare oxides alone, it found a lower one in 4 of 7. "], "members": [{"member": "0", "note": "F* + Al(CH₃)₃ → CH₃* + AlF(CH₃)₂. The gas is bound as an adduct, by its Al to the surface's F. It's on the prepared surface, which can rebuild to a lower form. Its own record lists a doubt. In the adsorbed complex, from which the barrier counts, F131 has swung 2.7 Å aside to bridge to Hf104, and a CH₃ already bridges to the reacting atom, with its Al–C bond 18% longer than in the gas. The barrier includes undoing both. No path straight on from that complex was calculated, so the exchange may be easier. In rev-vdW-DF2 and RPBE the path's start lies below that complex. ", "r²SCAN+rVV10": -0.92, "HSE06-D3(BJ)": -0.95, "rev-vdW-DF2": -0.56, "RPBE": 0.72, "ωB97M-V": -0.95}, {"member": "1", "note": "F* + Al(CH₃)₃ → CH₃* + AlF(CH₃)₂. The gas is bound as an adduct, by its Al to the surface's F. Its own record lists a doubt.", "r²SCAN+rVV10": -0.83, "HSE06-D3(BJ)": -0.91, "rev-vdW-DF2": -0.64, "RPBE": 0.06, "ωB97M-V": -0.82}, {"member": "2", "note": "F* + Al(CH₃)₃ → CH₃* + AlF(CH₃)₂. The gas is bound as an adduct, by its Al to the surface's F. The forms with several ligands are from one search alone. Its own record lists a doubt.", "r²SCAN+rVV10": -0.84, "HSE06-D3(BJ)": -0.91, "rev-vdW-DF2": -0.66, "RPBE": 0.08, "ωB97M-V": -0.85}], "agreement": {"margin": 0.03, "all methods but RPBE": {"on_each_member's_sign": {"agree": 3, "disagree": 0}, "on_each_pair's_order": {"agree": 0, "disagree": 2, "too_close_to_tell": 1}}, "all methods": {"on_each_member's_sign": {"agree": 0, "disagree": 3}, "on_each_pair's_order": {"agree": 0, "disagree": 2, "too_close_to_tell": 1}}, "HSE06-D3(BJ) against r²SCAN+rVV10": {"on_each_member's_sign": {"agree": 3, "disagree": 0}, "on_each_pair's_order": {"agree": 2, "disagree": 0, "too_close_to_tell": 1}, "mean_difference": -0.06, "mean_absolute_difference_as_percent_of_the_mean_size": 6.9, "mean_absolute_difference_in_changes_between_members_as_percent_of_their_mean_size": 55.6}, "rev-vdW-DF2 against r²SCAN+rVV10": {"on_each_member's_sign": {"agree": 3, "disagree": 0}, "on_each_pair's_order": {"agree": 0, "disagree": 2, "too_close_to_tell": 1}, "mean_difference": 0.243, "mean_absolute_difference_as_percent_of_the_mean_size": 28.2, "mean_absolute_difference_in_changes_between_members_as_percent_of_their_mean_size": 200.0}, "ωB97M-V against r²SCAN+rVV10": {"on_each_member's_sign": {"agree": 3, "disagree": 0}, "on_each_pair's_order": {"agree": 2, "disagree": 0, "too_close_to_tell": 1}, "mean_difference": -0.01, "mean_absolute_difference_as_percent_of_the_mean_size": 1.9, "mean_absolute_difference_in_changes_between_members_as_percent_of_their_mean_size": 44.4}, "RPBE against r²SCAN+rVV10": {"on_each_member's_sign": {"agree": 0, "disagree": 3}, "on_each_pair's_order": {"agree": 0, "disagree": 2, "too_close_to_tell": 1}, "mean_difference": 1.15, "mean_absolute_difference_as_percent_of_the_mean_size": 133.2, "mean_absolute_difference_in_changes_between_members_as_percent_of_their_mean_size": 833.3}}}, {"quantity": "the reaction energy, in eV", "methods_and_checks": ["A model of a step in thermal atomic layer etching. Materials and reagents are varied systematically, so this pair needn't be a known or workable etch. A star marks what is bound to the surface. Each gas is the one written molecule, though some would condense or form dimers, as those of Al and Ga do strongly. Plane-wave PAW DFT on slabs in the DFT code, with no zero-point terms. A learned potential proposed the structures, r²SCAN+rVV10 converged them, and any other method is a single point on those. This sort missed our check against the temperatures at which chlorosilanes begin to exchange Cl for F on fluoride powders, which tests only an order. Over 14 cases, the path's highest point over the free reagent in r²SCAN+rVV10 put 16 of 22 like pairs (73%) in the measured order, where the mark was 75% and chance gives 50%. No other reagent or sort of surface was tested. Si(CH₃)₄, which doesn't react, lay above SiCl₄ on 5 of the 5 fluorides that have both values, where the mark was 5 of 6. No single step's measured barrier was found. RPBE has no dispersion term, so can put a state that dispersion binds, as it does a large adsorbed molecule, far too high. The methods' agreement is therefore also counted without it. A search with twice the effort and another seed led DFT to a highest saddle or a product over 0.1 eV lower in 8 of 28 repeated cases (by up to 1.19 eV), and to another sort of outcome in 3. On bare oxides alone, it found a lower one in 4 of 7. "], "members": [{"member": "0", "note": "F* + Al(CH₃)₃ → CH₃* + AlF(CH₃)₂. It's on the prepared surface, which can rebuild to a lower form. Its own record lists a doubt.", "r²SCAN+rVV10": 0.23, "HSE06-D3(BJ)": 0.17, "rev-vdW-DF2": 0.22, "RPBE": 0.39, "ωB97M-V": 0.18}, {"member": "1", "note": "F* + Al(CH₃)₃ → CH₃* + AlF(CH₃)₂. The forms with several ligands are from one search alone. The surface after is in the lowest form that was found with the ligand on that atom, and not the path's own. r²SCAN+rVV10 chose that product, and in RPBE the path's own is lower. Its own record lists a doubt.", "r²SCAN+rVV10": 0.66, "rev-vdW-DF2": 0.58, "RPBE": 0.78, "HSE06-D3(BJ)": 0.5, "ωB97M-V": 0.66}, {"member": "2", "note": "No reliable value was found."}], "agreement": {"margin": 0.03, "all methods but RPBE": {"on_each_member's_sign": {"agree": 2, "disagree": 0}, "on_each_pair's_order": {"agree": 1, "disagree": 0}}, "all methods": {"on_each_member's_sign": {"agree": 2, "disagree": 0}, "on_each_pair's_order": {"agree": 1, "disagree": 0}}, "HSE06-D3(BJ) against r²SCAN+rVV10": {"on_each_member's_sign": {"agree": 2, "disagree": 0}, "on_each_pair's_order": {"agree": 1, "disagree": 0}, "mean_difference": -0.11, "mean_absolute_difference_as_percent_of_the_mean_size": 24.7, "mean_absolute_difference_in_changes_between_members_as_percent_of_their_mean_size": 23.3}, "rev-vdW-DF2 against r²SCAN+rVV10": {"on_each_member's_sign": {"agree": 2, "disagree": 0}, "on_each_pair's_order": {"agree": 1, "disagree": 0}, "mean_difference": -0.045, "mean_absolute_difference_as_percent_of_the_mean_size": 10.1, "mean_absolute_difference_in_changes_between_members_as_percent_of_their_mean_size": 16.3}, "ωB97M-V against r²SCAN+rVV10": {"on_each_member's_sign": {"agree": 2, "disagree": 0}, "on_each_pair's_order": {"agree": 1, "disagree": 0}, "mean_difference": -0.025, "mean_absolute_difference_as_percent_of_the_mean_size": 5.6, "mean_absolute_difference_in_changes_between_members_as_percent_of_their_mean_size": 11.6}, "RPBE against r²SCAN+rVV10": {"on_each_member's_sign": {"agree": 2, "disagree": 0}, "on_each_pair's_order": {"agree": 1, "disagree": 0}, "mean_difference": 0.14, "mean_absolute_difference_as_percent_of_the_mean_size": 31.5, "mean_absolute_difference_in_changes_between_members_as_percent_of_their_mean_size": 9.3}}}]}